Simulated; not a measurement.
{"formula": "BaPdSn", "space_group": "P2_1/c", "property": "surface energy and work function", "of": {"face": "(1 0 0)", "termination": "Ba, with Sn at 0.28 Å beneath it as cut"}, "method": {"name": "r²SCAN on a slab", "program": "dft", "known_error": "In our r²SCAN tests, work functions were 0.2 eV too low on average and up to 0.7 (37 faces of 16 crystals), and five elements' mean surface energies within 21% of measurement; compounds' are untested."}, "notes": ["The surface stress is rough: in our test on one face of a metal, it went from 0.8 to 1.9 N/m with the mesh and the thickness.", "The cut breaks 13.2 Ba–Sn (3.67 to 3.69 Å) and 6.6 Ba–Pd (3.45 Å) bonds per nm², for the two new faces together.", "The slab is bare and stoichiometric. A learned potential (PET-OMat) chose its cut and starting positions, from which r²SCAN relaxed it. A reconstruction may have been missed, and no other thickness was tried.", "The values leave out spin–orbit coupling."], "values": {"surface_energy_J_per_m2": 0.55, "work_function_eV": 2.65, "tensile_surface_stress_averaged_over_directions_N_per_m": 0.6, "outer_atoms_move_out_from_slab_middle_A": {"Ba": 0.01}}, "structure": {"cell": {"a": 6.839, "b": 7.072, "c": 8.575, "beta": 122.19}, "sites": [["Ba", "4e", 0.2127, 0.1401, 0.4138], ["Pd", "4e", 0.3807, 0.6024, 0.3263], ["Sn", "4e", 0.2607, 0.6293, 0.5753]], "relaxed_in": "r²SCAN", "starting_structure": "a calculated one from the Open Quantum Materials Database", "slab": {"atoms": 24, "thickness_A": 11.6, "surface_cell": {"a": 7.07, "b": 8.58, "gamma": 90.0}}}, "ground_state": {"method": "r²SCAN", "program": "dft", "energy_above_hull_meV_per_atom": 0, "magnetic_order": "none"}, "run_times": {"this_property": ["The learned potential PET-OMat, first guess at the structure, which DFT may not use (12 atoms): 7 s on 4 vCPUs (AMD EPYC).", "The learned potential PET-OMat, screening and relaxations of candidate slabs, 3 runs (at most 112 atoms): from 47 s (1 face) to 5.2 min (15 faces) on 16 vCPUs (AMD EPYC), summing to 6.9 min.", "r²SCAN relaxation in a fixed cell, 5 runs (24 atoms, cell with vacuum): from 44 s (30 k-points, 5 steps) to 66 s (30 k-points, 6 steps) on 16 vCPUs, summing to 4.8 min.", "r²SCAN single point, 8 runs: from 18 s (12 atoms, 576 k-points) to 5.0 min (24 atoms, 64 k-points, cell with vacuum) on 16 vCPUs, summing to 10 min.", "Together these used 5.9 vCPU-hours.", "These runs were for 5 cuts of its faces together."]}}